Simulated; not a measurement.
{"property": "hyperfine couplings of a paramagnetic defect, as ESR and ENDOR would see them", "host": "4H-SiC", "formula": "SiC", "defect": "B on a site of Si next to C on a site of Si", "symbol": "B_Si–C_Si", "charge": 0, "spin_S": "1/2", "lies_on": "the quasi-cubic site of Si and the quasi-cubic site of Si", "method": "Every coupling is calculated by DFT, and not measured, in the plane-wave PAW program VASP 6.6.1 (a patched build), with the tensors as in Szász, Hornos, Marsman and Gali (Phys. Rev. B 88, 075202). Each is under its method's name: the screened hybrid HSE06; DD-PBE0, an unscreened hybrid with a share of 1/ε∞ = 0.151 of exact exchange (with ε∞ from r²SCAN in our DFT code); the meta-GGA r²SCAN; or the GGA PBEsol. With less exact exchange a trapped carrier tends to spread further. The cell has 160 sites, on r²SCAN's lattice from our DFT code, with the Γ point alone, a cutoff of 400 eV and the PAW files B, C and Si_GW. The starting structure and the spin came from an earlier search over sites, shapes and spins, in r²SCAN and HSE06 in our DFT code. HSE06 relaxed it at that spin, aiming at forces under 0.05 eV/Å. Each method was then made self-consistent at that one structure and spin, from HSE06's orbitals. To show the one k-point's error, which is probably smaller in the hybrids, PBEsol was also run on a 2×2×2 Monkhorst–Pack mesh. The contact term includes VASP's perturbative term for the core's polarisation at B and C, which VASP finds with a GGA's potential in every method. It leaves out the frozen core's polarisation at Si. The calculation is scalar-relativistic, with no spin–orbit coupling, and so has no g shift and no orbital term. It has no vibrations either. Nuclear spins, moments and abundances are from EasySpin's table, after Stone (IAEA INDC(NDS)-0658 and 0650).", "lab_check": "For nuclei other than transition-metal guests' own, the method passed its check against 73 measured couplings of 45 centres: HSE06's median error in a coupling's size was 7%, with 65 within 30%. DD-PBE0's was 7%, r²SCAN's 10% and PBEsol's 19%. HSE06's median error in 16 measured quadrupole couplings' sizes was 8%, and 58 of 71 centres had the point group of their source's model. Signs weren't checked, and many of the measured values were read from abstracts or from others' tables. Another 8 measured centres have no finished calculation.", "known_error": "In tests in HSE06 on a few centres, the largest coupling of the atom with the most spin changed by up to 7% in a cell twice as large (5 centres, in SiC, AlN, Si₃N₄ and HfO₂), by up to 3% with a higher cutoff and finer grids (9 centres), and by under 1% when relaxed further (10). In the first two of those tests, weaker couplings changed by up to 11% and 6%. All of those were at the Γ point. For five more centres in smaller cells of InGaZnO₄, In₂O₃ and ZnO, three of them at a mean-value point, the higher cutoff and finer grids changed none by over 4%. In narrower gaps the spin reaches further, and the errors are larger: for Se⁺ in Si, in PBEsol, 512 sites on a mesh changed the nearest Si's coupling by about 20%, and a weaker one by over a factor of two. Each PAW file was tested on a few small radicals or free ions, against all-electron X2C in PySCF in the same functional, with the coupling's operator by our own code. Each isotope below has VASP's error in a for the worst test with s-like spin, and for the worst with pure p or d spin, whose a comes from polarisation alone, where there was such a test. Those errors are percentages of the all-electron HSE06 value, and a positive one lies on the side away from zero. With p or d spin, much of r²SCAN's and PBEsol's difference from HSE06 in a is this error in the core's treatment, so b and the atoms' spins compare the functionals more fairly. The field gradients weren't tested in that way. Quadrupole couplings of B, Zn, Ga, Ge and In may be somewhat off. Searching 61 defects again, with three times the random moves, found a lower state at 7 of their 183 stable charges (4%).", "definitions": "Couplings are for H = S·A·I, with the state's whole spin S, and include the sign of the isotope's magnetic moment. The isotropic part a is the contact term. The axial part b is half of the dipolar principal value of largest size, so an axial tensor has a + 2b along its axis and a − b across it. At g = 2, 28.0 MHz splits a line by 1 mT. Vzz is the electric field gradient's principal value of largest size, and η is |Vxx − Vyy|/|Vzz|. In the methods other than HSE06, b and Vzz are from the principal values whose axes lie nearest to HSE06's. An atom's spin is the net spin, in electrons, of all the space that is nearer to it than to any other atom, so a vacancy's is shared among its neighbours. The parts by angular momentum are those within its PAW sphere, which misses much of a diffuse orbital and can take in some of a neighbour's. Places are in Å from the defect's middle. They and the axes are in the Cartesian frame of the primitive cell below. A small v is a vacancy.", "structure_in_HSE06": {"in_words": "One C lies on a 4-fold site of Si, with 4 C at 1.57 to 1.67 Å. One B lies 0.41 Å from a 4-fold site of Si, with 3 C at 1.64 Å. Those two atoms are 3.47 Å apart.", "atoms_as_element_x_y_z_spin": ["C -0.78 -1.55 -0.07 -0.01", "B 0.78 1.55 0.07 0.02", "C 0.55 -0.97 -0.68 0.67", "C -0.63 2.01 -0.63 0.03", "C 2.18 2.01 -0.63 0.01", "C 0.78 1.20 1.67 0.02", "C -2.12 -0.74 -0.62 0.01", "C -0.77 -1.52 1.60 0.01", "C -0.78 -3.12 -0.63 0.05"]}, "spin_on_all_atoms_by_element": {"HSE06": {"B": 0.02, "C": 0.92, "Si": 0.06}, "DD-PBE0": {"B": 0.02, "C": 0.91, "Si": 0.07}, "r²SCAN": {"B": 0.02, "C": 0.93, "Si": 0.06}, "PBEsol": {"B": 0.02, "C": 0.89, "Si": 0.09}, "PBEsol on the mesh": {"B": 0.03, "C": 0.88, "Si": 0.09}}, "isotopes": {"¹³C": {"I": "1/2", "γ/2π_MHz/T": 10.708, "natural_abundance_percent": 1.07, "tests_on_radicals": {"with s-like spin": {"all_electron_a_in_HSE06_MHz": 288, "VASP's_error_percent": {"HSE06": 1, "r²SCAN": 9, "PBEsol": 5}}, "with pure p spin": {"all_electron_a_in_HSE06_MHz": 83.2, "VASP's_error_percent": {"HSE06": 5, "r²SCAN": 40, "PBEsol": 19}}, "VASP's_error_in_b_in_HSE06_percent": 3}}, "¹¹B": {"I": "3/2", "γ/2π_MHz/T": 13.663, "Q_barn": 0.04059, "natural_abundance_percent": 80.1, "tests_on_radicals": {"with s-like spin": {"all_electron_a_in_HSE06_MHz": 375, "VASP's_error_percent": {"HSE06": 1, "r²SCAN": 2, "PBEsol": 4}}, "with pure p spin": {"all_electron_a_in_HSE06_MHz": -22.0, "VASP's_error_percent": {"HSE06": 99, "r²SCAN": -81, "PBEsol": 5}}, "VASP's_error_in_b_in_HSE06_percent": 2}}, "²⁹Si": {"I": "1/2", "γ/2π_MHz/T": -8.465, "natural_abundance_percent": 4.6832, "tests_on_radicals": {"with s-like spin": {"all_electron_a_in_HSE06_MHz": -416, "VASP's_error_percent": {"HSE06": 1, "r²SCAN": -5, "PBEsol": 2}}, "with pure p spin": {"all_electron_a_in_HSE06_MHz": -145, "VASP's_error_percent": {"HSE06": 3, "r²SCAN": -15, "PBEsol": 8}}, "VASP's_error_in_b_in_HSE06_percent": -1}}}, "about_the_shells": "No symmetry was imposed on the runs. The approximate point group has those of the crystal's operations that keep the nearby atoms within 0.07 Å (0.2 Å in a flexible network, if its bonds match), and the main spins and their couplings within 15%, in HSE06 or on a mesh if one was run. Spins and tensors are averaged over it, since the supercell and its k-point often have less symmetry than the defect. Where they split like nuclei by more than that, the group found is too low. A shell is the nuclei of one element that lie about as far from the defect's middle and whose principal values match within about 5% of the largest, by symmetry or by chance. Its values are their mean, and its place, neighbours and axis are those of one of them. Only the defect's own atoms, those with the most spin and the most strongly coupled are given, and none that lies nearly as close to the defect's image in the next cell. The values are for one frozen structure, whose spin can be gathered on fewer atoms than ESR finds. A real centre that hops or tunnels between like distortions shows their average, and one on another of the host's sites may differ.", "approximate_point_group": "C1", "shells": [{"nucleus": "¹³C", "count": 1, "role": "the defect's own", "place_Å": "-0.78 -1.55 -0.07", "from_the_nearest_atom_with_the_most_spin_Å": 1.57, "neighbours": "4 C at 1.57 to 1.67 Å", "spin_on_each_atom": {"HSE06": -0.009, "DD-PBE0": -0.006, "r²SCAN": -0.012, "PBEsol": 0.001, "PBEsol on the mesh": 0.001}, "spin_in_its_sphere_in_HSE06": {"s": -0.004, "p": -0.015}, "isotropic_a_MHz": {"HSE06": -23.9, "DD-PBE0": -21.3, "r²SCAN": -21.3, "PBEsol": -17.1, "PBEsol on the mesh": -16.8}, "core's_part_of_a_in_HSE06_MHz": 2.65, "axial_b_MHz": {"HSE06": 0.65, "DD-PBE0": 0.71, "r²SCAN": 0.66, "PBEsol": 0.85, "PBEsol on the mesh": 0.83}, "principal_values_in_HSE06_MHz": [-25.0, -24.0, -22.6], "axis_of_b_in_HSE06": "0.73 0.63 -0.25"}, {"nucleus": "¹¹B", "count": 1, "role": "the defect's own", "place_Å": "0.78 1.55 0.07", "from_the_nearest_atom_with_the_most_spin_Å": 2.64, "neighbours": "3 C at 1.64 Å", "spin_on_each_atom": {"HSE06": 0.023, "DD-PBE0": 0.023, "r²SCAN": 0.017, "PBEsol": 0.024, "PBEsol on the mesh": 0.03}, "spin_in_its_sphere_in_HSE06": {"p": 0.001}, "isotropic_a_MHz": {"HSE06": 2.32, "DD-PBE0": 3.21, "r²SCAN": 1.68, "PBEsol": 6.34, "PBEsol on the mesh": 6.23}, "core's_part_of_a_in_HSE06_MHz": 0.15, "axial_b_MHz": {"HSE06": 1.45, "DD-PBE0": 1.42, "r²SCAN": 1.19, "PBEsol": 1.39, "PBEsol on the mesh": 1.71}, "principal_values_in_HSE06_MHz": [5.23, 0.93, 0.81], "axis_of_b_in_HSE06": "-0.11 0.96 0.26", "quadrupole_coupling_eQVzz/h_MHz": {"HSE06": 4.09, "DD-PBE0": 3.99, "r²SCAN": 4.02, "PBEsol": 3.68, "PBEsol on the mesh": 3.7}, "η_in_HSE06": 0.02}, {"nucleus": "¹³C", "count": 1, "role": "the one with the most spin in HSE06", "place_Å": "0.55 -0.97 -0.68", "neighbours": "1 C at 1.57 Å and 2 Si at 1.90 to 1.92 Å", "spin_on_each_atom": {"HSE06": 0.673, "DD-PBE0": 0.647, "r²SCAN": 0.667, "PBEsol": 0.567, "PBEsol on the mesh": 0.575}, "spin_in_its_sphere_in_HSE06": {"s": 0.025, "p": 0.343}, "isotropic_a_MHz": {"HSE06": 95.1, "DD-PBE0": 85.1, "r²SCAN": 148, "PBEsol": 66.4, "PBEsol on the mesh": 67.9}, "core's_part_of_a_in_HSE06_MHz": -71.2, "axial_b_MHz": {"HSE06": 61.0, "DD-PBE0": 59.4, "r²SCAN": 62.5, "PBEsol": 51.8, "PBEsol on the mesh": 52.3}, "principal_values_in_HSE06_MHz": [217, 34.8, 33.2], "axis_of_b_in_HSE06": "-0.07 0.94 0.34"}, {"nucleus": "¹³C", "count": 1, "place_Å": "-0.78 -3.12 -0.63", "from_the_nearest_atom_with_the_most_spin_Å": 2.53, "neighbours": "1 C at 1.67 Å and 3 Si at 1.92 to 1.94 Å", "spin_on_each_atom": {"HSE06": 0.055, "DD-PBE0": 0.055, "r²SCAN": 0.057, "PBEsol": 0.058, "PBEsol on the mesh": 0.06}, "spin_in_its_sphere_in_HSE06": {"s": 0.008, "p": 0.03}, "isotropic_a_MHz": {"HSE06": 48.7, "DD-PBE0": 46.9, "r²SCAN": 53.3, "PBEsol": 43.3, "PBEsol on the mesh": 48.0}, "core's_part_of_a_in_HSE06_MHz": -4.98, "axial_b_MHz": {"HSE06": 5.67, "DD-PBE0": 5.78, "r²SCAN": 5.93, "PBEsol": 5.94, "PBEsol on the mesh": 6.0}, "principal_values_in_HSE06_MHz": [60.0, 43.1, 42.9], "axis_of_b_in_HSE06": "0.33 0.94 0.10"}, {"nucleus": "²⁹Si", "count": 1, "place_Å": "2.25 -1.54 -0.05", "from_the_nearest_atom_with_the_most_spin_Å": 1.9, "neighbours": "4 C at 1.87 to 1.90 Å", "spin_on_each_atom": {"HSE06": 0.006, "DD-PBE0": 0.007, "r²SCAN": 0.003, "PBEsol": 0.01, "PBEsol on the mesh": 0.01}, "spin_in_its_sphere_in_HSE06": {"s": -0.004, "p": -0.009, "d": 0.01}, "isotropic_a_MHz": {"HSE06": 33.3, "DD-PBE0": 30.2, "r²SCAN": 33.1, "PBEsol": 24.3, "PBEsol on the mesh": 23.0}, "axial_b_MHz": {"HSE06": 0.74, "DD-PBE0": 0.57, "r²SCAN": 0.64, "PBEsol": 0.22, "PBEsol on the mesh": 0.39}, "principal_values_in_HSE06_MHz": [34.7, 32.6, 32.4], "axis_of_b_in_HSE06": "-0.46 0.88 0.09"}, {"nucleus": "²⁹Si", "count": 1, "place_Å": "0.71 -0.66 -2.56", "from_the_nearest_atom_with_the_most_spin_Å": 1.92, "neighbours": "4 C at 1.86 to 1.92 Å", "spin_on_each_atom": {"HSE06": 0.012, "DD-PBE0": 0.013, "r²SCAN": 0.008, "PBEsol": 0.015, "PBEsol on the mesh": 0.015}, "spin_in_its_sphere_in_HSE06": {"s": -0.003, "p": -0.008, "d": 0.011}, "isotropic_a_MHz": {"HSE06": 31.1, "DD-PBE0": 28.2, "r²SCAN": 30.8, "PBEsol": 22.3, "PBEsol on the mesh": 22.6}, "axial_b_MHz": {"HSE06": 1.42, "DD-PBE0": 1.28, "r²SCAN": 1.45, "PBEsol": 0.98, "PBEsol on the mesh": 0.97}, "principal_values_in_HSE06_MHz": [33.9, 30.8, 28.6], "axis_of_b_in_HSE06": "-0.08 0.55 0.83"}, {"nucleus": "¹³C", "count": 1, "place_Å": "2.32 -3.31 -0.69", "from_the_nearest_atom_with_the_most_spin_Å": 2.94, "neighbours": "4 Si at 1.88 to 1.90 Å", "spin_on_each_atom": {"HSE06": 0.043, "DD-PBE0": 0.045, "r²SCAN": 0.046, "PBEsol": 0.051, "PBEsol on the mesh": 0.043}, "spin_in_its_sphere_in_HSE06": {"s": 0.003, "p": 0.025}, "isotropic_a_MHz": {"HSE06": 14.4, "DD-PBE0": 13.2, "r²SCAN": 17.2, "PBEsol": 11.0, "PBEsol on the mesh": 14.1}, "core's_part_of_a_in_HSE06_MHz": -5.09, "axial_b_MHz": {"HSE06": 4.94, "DD-PBE0": 5.15, "r²SCAN": 5.27, "PBEsol": 5.57, "PBEsol on the mesh": 4.5}, "principal_values_in_HSE06_MHz": [24.2, 9.52, 9.33], "axis_of_b_in_HSE06": "-0.34 0.94 0.06"}, {"nucleus": "²⁹Si", "count": 1, "place_Å": "-2.31 -4.14 -0.06", "from_the_nearest_atom_with_the_most_spin_Å": 4.31, "neighbours": "4 C at 1.88 to 1.92 Å", "spin_on_each_atom": {"HSE06": 0.013, "DD-PBE0": 0.013, "r²SCAN": 0.013, "PBEsol": 0.013, "PBEsol on the mesh": 0.014}, "spin_in_its_sphere_in_HSE06": {"s": 0.002, "p": 0.007, "d": 0.001}, "isotropic_a_MHz": {"HSE06": -16.4, "DD-PBE0": -16.4, "r²SCAN": -18.1, "PBEsol": -16.0, "PBEsol on the mesh": -17.2}, "axial_b_MHz": {"HSE06": -2.56, "DD-PBE0": -2.6, "r²SCAN": -2.65, "PBEsol": -2.62, "PBEsol on the mesh": -2.66}, "principal_values_in_HSE06_MHz": [-21.6, -14.0, -13.7], "axis_of_b_in_HSE06": "0.82 0.42 -0.38"}], "agreement_between_methods": {"about": "Each is against HSE06. The overlap is 1 − Σ|s − s′|/Σ(|s| + |s′|) over all atoms, and is 1 where their spins are the same. The counts and the mean are over the shells above that have a principal value of 5 MHz or more in HSE06, and the mean is of the changes' sizes, in the principal value whose axis lies nearest to that of HSE06's largest.", "DD-PBE0": {"overlap_of_the_atoms'_spins": 0.97, "shells_with_the_same_sign_of_a": "8 of 8", "same_strongest_shell": true, "mean_change_in_the_largest_principal_value_percent": 7}, "r²SCAN": {"overlap_of_the_atoms'_spins": 0.97, "shells_with_the_same_sign_of_a": "8 of 8", "same_strongest_shell": true, "mean_change_in_the_largest_principal_value_percent": 12}, "PBEsol": {"overlap_of_the_atoms'_spins": 0.89, "shells_with_the_same_sign_of_a": "8 of 8", "same_strongest_shell": true, "mean_change_in_the_largest_principal_value_percent": 25}}, "host_crystal": {"space_group": "P6_3mc", "primitive_cell_Å": ["3.0779 0.0000 0.0000", "-1.5390 2.6655 0.0000", "0.0000 0.0000 10.0772"], "supercell_matrix": [[0, 4, 0], [2, -1, -1], [-5, -2, 0]], "nearest_image_Å": 12.3}, "run_times": ["a rough start in PBEsol or PBEsol+U, an HSE06 relaxation, and the couplings in HSE06 and then in the three other methods, and in PBEsol on a mesh, in VASP (160 atoms): 3,738 s on 16 vCPUs (AMD EPYC)."]}